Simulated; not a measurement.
{"formula": "Ag6SiO4(SO4)", "space_group": "I4_1/amd", "property": "surface energy and work function", "of": {"face": "(1 0 1)", "termination": "half a plane of Ag2O2, with 2 O at 0.51 Å beneath it as cut"}, "method": {"name": "r²SCAN on a slab", "program": "dft", "known_error": "In our r²SCAN tests, work functions were 0.2 eV too low on average and up to 0.7 (37 faces of 16 crystals), and five elements' mean surface energies within 21% of measurement; compounds' are untested."}, "notes": ["The surface stress is rough: in our test on one face of a metal, it went from 0.8 to 1.9 N/m with the mesh and the thickness.", "The cut leaves half of one plane on each side, and a face that ends in a whole plane can have very different values.", "The cut breaks 17.9 Ag–O (2.19 to 2.52 Å) and 4.5 Ag–Ag (2.87 to 2.99 Å) bonds per nm², for the two new faces together.", "The slab is bare and stoichiometric. A learned potential (PET-OMat) chose its cut and starting positions, from which r²SCAN relaxed it. A reconstruction may have been missed, and no other thickness was tried.", "The remaining notes are on the crystal's structure and ground state.", "r²SCAN puts Cu's and Ag's filled d levels too high, so such a compound's gap is typically 0.8 to 1.5 eV too narrow, and can close."], "caution": "Some of these results are doubtful; see the notes after them.", "values": {"surface_energy_J_per_m2": 0.49, "work_function_eV": null, "tensile_surface_stress_averaged_over_directions_N_per_m": 0.6, "outer_atoms_move_out_from_slab_middle_A": {"Ag": -0.68, "O": 0.2}}, "structure": {"origin_choice": 2, "cell": {"a": 6.934, "c": 18.055}, "sites": [["Ag", "8e", 0, 0.25, 0.1095], ["Ag", "16f", 0.2067, 0, 0], ["Si", "4a", 0, 0.75, 0.125], ["S", "4b", 0, 0.25, 0.375], ["O", "16h", 0, 0.0543, 0.8237], ["O", "16h", 0, 0.0749, 0.4224]], "relaxed_in": "r²SCAN", "starting_structure": "a measured one from the Crystallography Open Database", "slab": {"atoms": 64, "thickness_A": 12.9, "surface_cell": {"a": 6.93, "b": 10.27, "gamma": 109.7}}}, "ground_state": {"method": "r²SCAN", "program": "dft", "energy_above_hull_meV_per_atom": 0, "magnetic_order": "none"}, "notes_on_the_results": {"notes": ["The crystal has next to no gap, but the slab has one of 0.40 eV, and its Fermi level is taken at the middle of that. So its levels are unreliable, and aren't given as values.", "Relaxing moves Ag atoms by up to 1.1 Å, so the values are of a face that has rearranged, and may no longer end as it was cut.", "Another cut of this face gives 0.57 J/m², as the mean of its two sides."]}, "run_times": {"this_property": ["The learned potential PET-OMat, first guess at the structure, which DFT may not use (32 atoms): 9 s on 4 vCPUs (Intel Xeon).", "The learned potential PET-OMat, screening and relaxations of candidate slabs, 4 runs: from 2.1 min (at most 112 atoms, 1 face) to 15 min (at most 186 atoms, 6 faces) on 16 vCPUs, summing to 27 min.", "r²SCAN relaxation in a fixed cell, 5 runs (cell with vacuum): from 1.7 min (64 atoms, 36 k-points, 6 steps) to 3.7 min (64 atoms, 36 k-points, 8 steps) on 16 vCPUs (AMD EPYC), summing to 12 min.", "r²SCAN single point, 9 runs: from 29 s (32 atoms, 8×8×8 k-mesh) to 2.8 min (64 atoms, 64 k-points, cell with vacuum) on 16 vCPUs (AMD EPYC), summing to 17 min.", "r²SCAN single point with band energies, 4 runs (cell with vacuum): from 2.2 min (64 atoms, 48 k-points, bands at 17 k-points) to 3.6 min (64 atoms, 64 k-points, bands at 16 k-points) on 16 vCPUs (AMD EPYC), summing to 12 min.", "Together these used 18 vCPU-hours.", "These runs were for 5 cuts of its faces together."]}}